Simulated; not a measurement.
{"formula": "Ba3SmRu2O9", "space_group": "P6_3/mmc", "property": "orbital make-up of the electronic states", "method": {"name": "r²SCAN, with Löwdin's projections of the states", "program": "our DFT code", "known_error": "In our tests on 61 crystals, our DFT code and VASP agreed within 0.05 eV on a centre and 1 point on a share nine times in ten, but another choice of orbitals often changes a share by 10 to 60% of itself, and typically moves a centre by 0.1 eV, or by 0.3 for an early metal's d and 0.7 for a metal's p."}, "notes": ["Our DFT code projects the states on free atoms' orbitals, made orthogonal by Löwdin's method, and our own script averages over energy, so counts and shares are approximate.", "A shell's centre is the mean energy of the middle 80% of its filled states, over all its element's atoms, and its marks are the means around their 10% and 90% points. Its count includes its share of the bonds, so a formally empty shell has one too.", "What a shell has below the lowest energy that is counted, as in the 2s bands of N, O and F, is left out, so its count can be short.", "Energies are from the valence-band top, and states are counted down to −12 eV, or −17 for Ba 5p. A shell may have gaps between its marks, so its centre is a mean and needn't be a level. Weight in a distant band can pull a mark far out, and the centre too.", "The shares of the highest filled and the lowest empty state are means over any states that are degenerate with them. Those within 0.3 eV can differ, since a flatter band nearby can outweigh that state.", "The rest of the states lies in shells that aren't named, such as most elements' outer s, or in no orbital, as between the atoms. Most metals' empty p shells aren't projected on, so their neighbours' counts and shares take in part of that weight.", "The empty d shell of Ba is projected on for the shares, and not for the counts.", "The d shells of Ba and Sm are wide enough to take in part of the neighbours' states, so their weight in the filled states can be too high.", "These states are calculated without spin–orbit coupling, which would split Ba 5p.", "The remaining notes are on the crystal's structure and ground state.", "Sm is calculated as trivalent, with its 4f electrons held in the core, so their moment and levels are left out. Its PAW file is pslibrary's, regenerated with an added f projector that was set by agreement with VASP.", "Sm's empty 4f level may really lie below the conduction band, and narrow the gap.", "r²SCAN can choose the wrong magnetic order, or give one to a crystal that really has none."], "caution": "The crystal's structure or ground state is in some doubt; see the notes after the results.", "structure": {"cell": {"a": 5.942, "c": 14.7}, "sites": [["Ba", "2b", 0, 0, 0.25], ["Ba", "4f", "1/3", "2/3", 0.1032], ["Sm", "2a", 0, 0, 0], ["Ru", "4f", "1/3", "2/3", 0.6632], ["O", "6h", 0.5108, 0.0216, 0.25], ["O", "12k", 0.1771, 0.3542, 0.5917]], "relaxed_in": "r²SCAN", "starting_structure": "a measured one from the Crystallography Open Database"}, "values": {"filled_shells": {"Ba 5p": {"electrons_per_atom": 5.9, "centre_eV": -12.2, "lower_mark_eV": -12.4, "upper_mark_eV": -11.5}, "Sm 5d": {"electrons_per_atom": 1.4, "centre_eV": -3.76, "lower_mark_eV": -6.0, "upper_mark_eV": -1.5}, "Ru 4d": {"electrons_per_atom": 5.7, "centre_eV": -4.32, "lower_mark_eV": -6.3, "upper_mark_eV": -0.5}, "O 2p": {"electrons_per_atom": 5.0, "centre_eV": -3.3, "lower_mark_eV": -5.7, "upper_mark_eV": -1.5}}, "shares_within_0.3_eV_of_the_valence_band_top_percent": {"Ru 4d": 55, "O 2p": 38, "Ba 5d": 3, "Sm 5d": 2, "the rest": 3}, "shares_within_0.3_eV_of_the_conduction_band_bottom_percent": {"Ru 4d": 68, "O 2p": 23, "Sm 5d": 5, "Ba 5d": 3, "the rest": 2}, "shares_of_the_highest_filled_state_percent": {"O 2p": 47, "Ru 4d": 46, "Ba 5d": 2, "Sm 5d": 1, "the rest": 2}, "shares_of_the_lowest_empty_state_percent": {"Ru 4d": 72, "O 2p": 15, "Sm 5d": 9, "Ba 5d": 2, "the rest": 1}}, "ground_state": {"method": "r²SCAN", "program": "our DFT code", "energy_above_hull_meV_per_atom": 0, "magnetic_order_without_4f_moments": "antiferromagnetic"}, "notes_on_the_results": {"notes": ["The highest energy at which Ba 5p holds most of the states is −11.88 eV, and the next band begins 5.30 eV above that.", "The remaining notes are on the crystal's structure and ground state.", "Without a U, the gap in r²SCAN of a compound with moments on an open d shell can be several times too narrow.", "The ground state leaves out spin–orbit coupling, which is strong on Ru, and can change or remove the moments, and with them the order and any gap."]}, "run_times": {"this_property": ["Our DFT code, r²SCAN single point with density of states, 2 runs (60 atoms, 45 k-points, 240-point k-mesh for the density of states, spin-polarised): 9.6 to 10 min each on 16 vCPUs (AMD EPYC).", "Of these, the runs added for the analysis of the shells (methods run: r²SCAN) used 2.8 vCPU-hours.", "Of these, the runs added for the analysis of the band edges (methods run: r²SCAN) used 2.6 vCPU-hours.", "A calculation may also rest on runs that weren't added for it."]}}